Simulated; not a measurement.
{"formula": "Ge3N4", "space_group": "P6_3/m", "property": "relaxed structure and ground state", "method": {"name": "AM05", "program": "VASP 6.6.1", "in_general": "The crystal is relaxed with density functional theory in VASP, a plane-wave PAW code, using AM05, a GGA functional, with spin. DFT starts from a learned potential's guess (PET-MAD or PET-OMat) where that lies near the starting structure, and from the starting structure too where the guess goes far. A few collinear magnetic orders are tried wherever a moment survives, and the relaxation keeps the starting symmetry unless such an order lowers it. All this is at 0 K, for perfectly ordered crystals, without zero-point energy, spin–orbit coupling, a Hubbard U or long-range dispersion forces. VASP gives the energies, forces and stresses, and our own optimiser moves the atoms and the cell, with the stress corrected for the finite cutoff.", "caveats": ["H₂ and N₂ may have been run in smaller boxes in this functional, which moves their energies by about 4 and 3 meV per atom."]}, "values": {"volume_Å3_per_atom": 12.35, "density_g_per_cm3": 5.26, "formation_energy_eV_per_atom": -0.108, "band_gap_eV": 2.23, "least_direct_gap_eV": 2.23, "magnetic_order": "none"}, "structure": {"cell": {"a": 8.052, "c": 3.081}, "sites": [["Ge", "6h", 0.1705, 0.4064, 0.25], ["N", "2c", "1/3", "2/3", 0.25], ["N", "6h", 0.3303, 0.3034, 0.25]], "relaxed_in": "AM05", "starting_structure": "a calculated one from the Materials Project", "before_relaxation": {"space_group": "P6_3/m", "cell": {"a": 8.051, "c": 3.084}, "sites": [["Ge", "6h", 0.1709, 0.4063, 0.25], ["N", "2c", "1/3", "2/3", 0.25], ["N", "6h", 0.3304, 0.3031, 0.25]]}}, "notes_on_the_results": {"notes": ["Relaxed Ge₃N₄: space group P6_3/m, 14 atoms in the primitive cell, 12.35 Å³ per atom, 5.26 g/cm³", "Neighbours: Ge has 4 N (1 at 1.83, 2 at 1.84 and 1 at 1.85 Å) [GeN₄ tetrahedron, angles 105 to 114°]. N1 has 3 Ge at 1.83 Å. N2 has 3 Ge (2 at 1.84 and 1 at 1.85 Å). The shortest Ge–Ge distance is 3.08 Å.", "Formation energy: −0.108 eV per atom, from Ge (space group Fd-3m) and N₂ molecules.", "Magnetism: no moments survive from a start with parallel spins.", "Band gap (AM05): 2.23 eV, direct, at Γ."]}, "run_times": {"this_calculation": ["VASP, AM05 single point, 2 runs (14 atoms): 44 s (160 k-points) and 8.4 min (54 k-points, spin-polarised, light settings) on 16 vCPUs.", "The learned potential PET-OMat, finite-difference Hessian to precondition DFT's relaxation (14 atoms): 10 s on 4 vCPUs (AMD EPYC).", "VASP, AM05 relaxation (14 atoms, 54 k-points, 3 steps): 1.9 min on 16 vCPUs (AMD EPYC).", "VASP, AM05 single point with band energies (14 atoms, 72 k-points, bands at 70 k-points): 83 s on 16 vCPUs (Intel Xeon).", "Together these used 3.3 vCPU-hours."]}}